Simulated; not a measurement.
{"formula": "Y2Rh3Sb", "space_group": "P6_3/mmc", "property": "orbital make-up of the electronic states", "method": {"name": "r²SCAN, with Löwdin's projections of the states", "program": "our DFT code", "known_error": "In our tests on 61 crystals, our DFT code and VASP agreed within 0.05 eV on a centre and 1 point on a share nine times in ten, but another choice of orbitals often changes a share by 10 to 60% of itself, and typically moves a centre by 0.1 eV, or by 0.3 for an early metal's d and 0.7 for a metal's p."}, "notes": ["Our DFT code projects the states on free atoms' orbitals, made orthogonal by Löwdin's method, and our own script averages over energy, so counts and shares are approximate.", "A shell's centre is the mean energy of the middle 80% of its filled states, over all its element's atoms, and its marks are the means around their 10% and 90% points. Its count includes its share of the bonds, so a formally empty shell has one too.", "Energies are from the Fermi level, and states are counted down to −12 eV, or −17 for Y 4d, Sb 5s and Sb 5p. A shell may have gaps between its marks, so its centre is a mean and needn't be a level. Weight in a distant band can pull a mark far out, and the centre too.", "Densities of states are of both spins, and are converged to about 5%, except beside narrow peaks and in dips. Those at the Fermi level are averaged over about 0.1 eV, so beside a steep edge they take in its tail.", "The rest of the states lies in shells that aren't named, such as most elements' outer s, or in no orbital, as between the atoms. Most metals' empty p shells aren't projected on, so their neighbours' counts and shares take in part of that weight.", "The d shell of Y is wide enough to take in part of the neighbours' states, so its weight in the filled states and at the Fermi level can be too high.", "These states are calculated without spin–orbit coupling, which would split Sb 5p."], "values": {"filled_shells": {"Y 4d": {"electrons_per_atom": 2.1, "centre_eV": -2.36, "lower_mark_eV": -5.3, "upper_mark_eV": -0.5}, "Rh 4d": {"electrons_per_atom": 8.4, "centre_eV": -2.42, "lower_mark_eV": -4.2, "upper_mark_eV": -0.8}, "Sb 5s": {"electrons_per_atom": 1.4, "centre_eV": -10.59, "lower_mark_eV": -11.0, "upper_mark_eV": -5.6}, "Sb 5p": {"electrons_per_atom": 3.3, "centre_eV": -4.25, "lower_mark_eV": -5.7, "upper_mark_eV": -0.9}}, "states_at_the_fermi_level_per_eV_per_atom": 0.45, "mean_states_per_eV_per_atom_in_ranges_from_the_fermi_level": {"−1.5 to 0 eV": 1.01, "−0.3 to 0 eV": 0.56, "0 to 0.3 eV": 0.55, "0 to 1.5 eV": 0.5}, "shares_at_the_fermi_level_percent": {"Rh 4d": 49, "Y 4d": 23, "Sb 5p": 13, "Sb 5s": 1, "the rest": 12}, "states_at_the_fermi_level_per_eV_per_atom_of_its_element": {"Y 4d": 0.32, "Rh 4d": 0.44, "Sb 5s": 0.036, "Sb 5p": 0.36}}, "structure": {"cell": {"a": 5.602, "c": 8.326}, "sites": [["Y", "4f", "1/3", "2/3", 0.0625], ["Rh", "6h", 0.8269, 0.6538, 0.25], ["Sb", "2a", 0, 0, 0]], "relaxed_in": "r²SCAN", "starting_structure": "a calculated one from the Alexandria database"}, "ground_state": {"method": "r²SCAN", "program": "our DFT code", "energy_above_hull_meV_per_atom": 36, "magnetic_order": "none"}, "notes_on_the_results": {"notes": ["Within 1.5 eV of the Fermi level the density of states, per eV and atom and averaged over about 0.1 eV, is highest (1.54) at −1.15 eV. Within 1.5 eV of the Fermi level it is lowest (0.32) at +0.45 eV."]}, "run_times": {"this_property": ["Our DFT code, r²SCAN single point with density of states (12 atoms, 320 k-points, 1,568-point k-mesh for the density of states): 20 s on 16 vCPUs (AMD EPYC)."]}}